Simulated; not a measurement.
{"formula": "AuInS", "space_group": "P2_1/c", "property": "self-trapping of a carrier as a small polaron", "of": {"carrier": "electron"}, "method": {"name": "r²SCAN supercell at one k-point, searched from several distortions in PBEsol, with the carrier's self-interaction avoided by taking its energy from an orbital of the distorted, neutral cell and its forces from a run with a twentieth of it", "program": "VASP 6.6.1, with our DFT code for the permittivities", "known_error": "In 34 cases in oxides and halides, of which only three were free holes, it agreed with measurement on whether a carrier traps itself."}, "notes": ["A starting distortion around a single atom was calculated for In and Au, and for no other element.", "The values leave out spin–orbit coupling.", "The remaining notes are on the crystal's structure and ground state.", "The gap in r²SCAN is typically 20 to 30% too narrow, by our tests."], "values": {"trapping_energy_eV": 0.0}, "structure": {"cell": {"a": 6.608, "b": 6.419, "c": 7.206, "beta": 114.58}, "sites": [["Au", "4e", 0.2342, 0.2417, 0.2561], ["In", "4e", 0.3674, 0.6139, 0.1963], ["S", "4e", 0.1397, 0.6263, 0.8017]], "relaxed_in": "r²SCAN", "starting_structure": "a calculated one from the Alexandria database"}, "ground_state": {"method": "r²SCAN", "program": "our DFT code", "energy_above_hull_meV_per_atom": 42, "magnetic_order": "none"}, "notes_on_the_results": {"notes": ["The supercell has 48 atoms, and its images lie 9.9 Å apart. In that cell, at one mean-value k-point, away from Γ, VASP relaxed four starting distortions with PBEsol, in which none bound the electron, and then the likeliest of them with r²SCAN. In r²SCAN, at that k-point, the undistorted cell's lowest empty orbital is 43% on Au, 34% on In and 22% on S, counting only what lies within spheres about the atoms, which would miss much of it if it is s-like.", "No self-trapped electron was found. From the likeliest starting structure it spread too far to count as localised in both functionals, even when the forces that it exerts on the atoms were artificially increased. So the trapping energy is given as 0. A large polaron, wider than the cell, isn't ruled out."]}, "run_times": {"this_property": ["Our DFT code, r²SCAN single point (12 atoms, 36 k-points): 12 s on 4 vCPUs (Intel Xeon).", "Our DFT code, r²SCAN DFPT Γ-point phonons, permittivity and Born charges with their ground state (12 atoms, 90 k-points, 7×7×7 k-mesh for the density and further k-points of its own for the field's response): 2.1 min on 16 vCPUs (AMD EPYC)."]}}